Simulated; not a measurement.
{"formula": "Ti4CoSb2", "space_group": "I4/mcm", "property": "electric field gradients and quadrupole couplings", "method": {"name": "r²SCAN", "program": "dft", "known_error": "In our tests on 74 crystals, none a known magnet or with a U, 83 quadrupole couplings lay typically 10% from the measured ones, but small ones can be far off, and in four salts with nearly degenerate d orbitals Fe's Mössbauer splittings were mostly 1.6 to 3 times too large."}, "notes": ["The gradients are for atoms at rest. Vzz is the tensor's principal value of largest size. A coupling is the size of eQVzz/h, for the isotope's tabulated quadrupole moment Q (Stone, IAEA, INDC(NDS)-0833, 2021).", "Spin–orbit coupling is left out, which can move the gradients at and beside Sb. In our tests it moved some heavy elements' by next to nothing, and Bi's in Bi₂Se₃ by over half.", "The gradients are those of the magnetic state, whose order, uneven filling of the orbitals or slight distortion can give a site a gradient or an asymmetry that the structure's symmetry forbids. Where it makes a site's atoms differ, the largest is given. An NQR line leaves out the hyperfine field of that order, which would split it.", "The remaining notes are on the crystal's structure and ground state.", "r²SCAN puts the magnetic metals Cr, Fe and Co too low in energy beside many of their compounds, so one that has been made can seem unstable, most of all where that element is among its competing phases."], "caution": "Some of these results are doubtful; see the notes after them.", "structure": {"cell": {"a": 10.335, "c": 4.833}, "sites": [["Ti", "16k", 0.08, 0.199, 0], ["Co", "4a", 0, 0, 0.25], ["Sb", "8h", 0.145, 0.645, 0]], "relaxed_in": "r²SCAN", "starting_structure": "a calculated one, made by putting other elements into a structure from the Materials Project or the Crystallography Open Database and relaxing it with the learned potential PET-OMat"}, "values": {"sites": {"Ti": {"Vzz_1e21_V_per_m2": 2.34, "asymmetry": 0.15, "isotope": "49Ti", "quadrupole_coupling_size_MHz": 14.0, "highest_NQR_line_MHz": 2.99}, "Co": {"Vzz_1e21_V_per_m2": 0.8, "asymmetry": 0.0, "isotope": "59Co", "quadrupole_coupling_size_MHz": 8.09, "highest_NQR_line_MHz": 1.73}, "Sb": {"Vzz_1e21_V_per_m2": 6.16, "asymmetry": 0.35, "Vzz_axis": "along c", "isotope": "121Sb", "quadrupole_coupling_size_MHz": 80.9, "highest_NQR_line_MHz": 23.7}}}, "ground_state": {"method": "r²SCAN", "program": "dft", "energy_above_hull_meV_per_atom": 49, "magnetic_order": "antiferromagnetic", "kind_of_order_is_decided_in_this_method": false}, "notes_on_the_results": {"notes": ["By Löwdin's projections, Sb's p orbital along the axis of Vzz holds 1.30 electrons, and the two across it 1.30 each on average. These counts move charge from anions to cations, so they compare only between sites with like neighbours, and to about 0.03 electron. In our tests an imbalance of under 0.2 electron followed the gradient poorly.", "At Ti and Co, a coarser mesh of k-points may change the gradient by up to a quarter, or by 0.04 × 10²¹ V/m² where it is small.", "The remaining notes are on the crystal's structure and ground state.", "The magnetic order is undecided, since the lowest states are too close to rank with confidence. Only some starts reach its moments, and DFT often gives such a metal moments that the real one lacks, so this one's may not be real."]}, "run_times": {"this_property": ["r²SCAN single point with electric field gradients, 2 runs (28 atoms, spin-polarised): 47 s (108 k-points) and 59 s (192 k-points) on 16 vCPUs (AMD EPYC).", "r²SCAN single point (28 atoms, 180 k-points, spin-polarised): 81 s on 16 vCPUs (AMD EPYC).", "Together these used 50 vCPU-minutes."]}}